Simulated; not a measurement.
{"formula": "Hf2MoIr", "space_group": "P4/mmm", "property": "relaxed structure and formation energy", "method": {"name": "r²SCAN", "program": "dft", "known_error": "On alloys and other crystals with few anions or none in our tests, it missed measured formation enthalpies by 0.05 eV per atom and volumes by 1.5% on average. Its competing phases and elements may have used any of our builds. Put on one zero, their energies agreed within 0.13 meV per atom in nine of ten, but about one magnetic run in fifty ended in another state."}, "notes": ["A learned potential took the relaxation's first steps, and DFT finished it. No distortion of lower symmetry was looked for, except any that an order of spins or orbitals brings, so the crystal may be unstable against one.", "The values with spin–orbit coupling rest on a further run, with no atom moved. All the others leave it out.", "The hull is built from a list of measured and predicted phases of these elements, in the same method. Most of those were relaxed by a learned potential and then loosely by DFT, which in a few left the potential's cell as it was.", "In our tests the cohesive energies of 22 transition metals missed by 0.4 eV per atom on average, and a compound carries its elements' errors in proportion.", "The states at the Fermi level are averaged over about 0.1 eV.", "The formation energy is relative to hcp Hf, bcc Mo and fcc Ir."], "structure": {"cell": {"a": 4.636, "c": 3.263}, "sites": [["Hf", "2e", 0, 0.5, 0.5], ["Mo", "1a", 0, 0, 0], ["Ir", "1c", 0.5, 0.5, 0]], "relaxed_in": "r²SCAN", "before_relaxation": {"source": "a calculated one from the Open Quantum Materials Database", "space_group": "P4/mmm", "cell": {"a": 4.629, "c": 3.299}, "sites": [["Hf", "2e", 0, 0.5, 0.5], ["Mo", "1a", 0, 0, 0], ["Ir", "1c", 0.5, 0.5, 0]]}}, "values": {"formation_energy_eV_per_atom": -0.627, "energy_above_hull_meV_per_atom": 25, "cohesive_energy_eV_per_atom": 7.0, "band_gap_eV": 0.0, "states_at_fermi_level_per_eV_per_atom": 0.67, "unenhanced_sommerfeld_coefficient_mJ_per_K2_per_mol_of_atoms": 1.59, "density_g_per_cm3": 15.28, "volume_Å3_per_atom": 17.53, "magnetic_order": "none", "formation_energy_with_spin_orbit_eV_per_atom": -0.636, "band_gap_with_spin_orbit_eV": 0.0, "states_at_fermi_level_with_spin_orbit_per_eV_per_atom": 0.67, "dimensions_of_bonding": 3, "is_polar": false, "nearest_neighbours_Å": {"Hf–Ir": 2.83, "Hf–Mo": 2.83}, "neighbours": {"Hf": "4 Mo at 2.83 Å, 4 Ir at 2.83 Å and 6 Hf (2 at 3.26 and 4 at 3.28 Å)", "Mo": "8 Hf at 2.83 Å, 2 Mo at 3.26 Å and 4 Ir at 3.28 Å", "Ir": "8 Hf at 2.83 Å, 2 Ir at 3.26 Å and 4 Mo at 3.28 Å"}, "lowest_mixture_of_other_formulas": [{"formula": "Hf3MoIr2", "space_group": "P-3m1", "share_of_atoms": 0.5, "formation_energy_eV_per_atom": -0.814, "structure_is_by_analogy": true}, {"formula": "Hf2Ir", "space_group": "Pnma", "share_of_atoms": 0.25, "formation_energy_eV_per_atom": -0.812, "structure_is_from": "OQMD"}, {"formula": "HfMo2", "space_group": "Fd-3m", "share_of_atoms": 0.25, "formation_energy_eV_per_atom": -0.166, "structure_is_from": "the Materials Project"}], "energy_above_that_mixture_meV_per_atom": 25}, "notes_on_the_results": {"notes": ["Another structure of this formula, one from the Materials Project in space group Fm-3m, lies 13 meV per atom below the crystal. That structure has a formation energy of −0.640 eV per atom and 17.4 Å³ per atom, and is listed with 4 atoms in its primitive cell. On its own mesh of k-points, that structure's gap is zero in r²SCAN.", "No lower state came from starting with parallel or opposed spins."]}, "run_times": {"relaxation_and_ground_state": ["The learned potential PET-MAD, first guess at the structure, which DFT may not use (4 atoms): 9 s on 4 vCPUs (AMD EPYC).", "r²SCAN single point, 9 runs: from 5 s (4 atoms, 432 k-points, light settings) to 33 s (8 atoms, 216 k-points, spin-polarised, light settings) on 4 vCPUs (AMD EPYC), summing to 2.1 min.", "r²SCAN relaxation (4 atoms, 504 k-points, 4 steps): 10 s on 4 vCPUs (AMD EPYC).", "r²SCAN relaxation (4 atoms, 2,800 k-points, 5 steps): 12 s on 16 vCPUs (AMD EPYC).", "r²SCAN single point with band energies (4 atoms, 576 k-points, bands at 282 k-points): 13 s on 4 vCPUs (AMD EPYC).", "r²SCAN single point with density of states (4 atoms, 2,000 k-points): 18 s on 4 vCPUs (AMD EPYC).", "r²SCAN+SOC single point with density of states (4 atoms, 2,000 k-points): 20 s on 16 vCPUs (AMD EPYC).", "Together these used 20 vCPU-minutes."]}}